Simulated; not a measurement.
{"formula": "BaNi3(P2O7)2", "space_group": "P2_1/c", "property": "band gap and magnetic moments under pressure", "method": {"name": "r²SCAN+U (U = 2.4 eV on Ni), from cells of slightly less and more volume with the shape and atoms relaxed, at 0 K", "program": "dft", "known_error": "In our tests of r²SCAN on nine mostly stiff crystals without moments, the gap's dE/d ln V was on average 1.0 eV from the measured one and its dE/dP 7 meV per GPa, though a soft crystal's error per GPa can be many times that, and those tests say nothing of a magnet's slopes."}, "notes": ["The remaining notes are on the crystal's structure and ground state.", "In our tests on oxides of divalent Mn or Ni, the gap in r²SCAN with a U was mostly too narrow, by up to 1.8 eV.", "r²SCAN+U can choose the wrong magnetic order, or give one to a crystal that really has none."], "values": {"gap_slope_with_pressure_meV_per_GPa": 38.9, "gap_slope_with_log_volume_eV": -3.74, "least_direct_gap_slope_with_log_volume_eV": -3.74, "log_moment_slope_with_log_volume": -0.01, "hydrostatic_bulk_modulus_GPa": 96.3}, "structure": {"cell": {"a": 7.533, "b": 7.788, "c": 9.589, "beta": 112.89}, "sites": [["Ba", "2a", 0, 0, 0], ["Ni", "2b", 0.5, 0, 0], ["Ni", "4e", 0.3177, 0.1249, 0.4759], ["P", "4e", 0.1089, 0.0518, 0.6977], ["P", "4e", 0.3977, 0.7015, 0.1952], ["O", "4e", 0.0946, 0.5167, 0.8143], ["O", "4e", 0.1307, 0.1698, 0.5806], ["O", "4e", 0.1884, 0.6337, 0.1765], ["O", "4e", 0.2359, 0.1133, 0.8596], ["O", "4e", 0.3606, 0.6275, 0.6155], ["O", "4e", 0.4784, 0.5728, 0.1146], ["O", "4e", 0.4949, 0.2066, 0.1332]], "relaxed_in": "r²SCAN+U (U = 2.4 eV on Ni)", "starting_structure": "a guess, made by putting other elements into another crystal's structure, and relaxing or resizing it with learned potentials"}, "ground_state": {"method": "r²SCAN+U", "program": "dft", "energy_above_hull_meV_per_atom": 0, "band_gap_eV": 4.11, "magnetic_order": "antiferromagnetic"}, "notes_on_the_results": {"notes": ["With 2% less and more volume (steps of 0.02 in ln V), and the shape and atoms relaxed, in the same magnetic order, the pressure changes by +2.04 and −1.81 GPa, which is a bulk modulus of 96.3 GPa. Each 1% of volume changes a by 0.33%, b by 0.45% and c by 0.26%, and the angles too.", "The r²SCAN+U gap changes by +72 meV when squeezed and by −78 meV when stretched, so dE/d ln V is −3.74 eV and dE/dP is 38.9 meV per GPa.", "The gap stays direct, so the least direct gap has nearly the same slope.", "The integral of the spin density's size, which is 0.28 μB per atom, changes by +0.01% when squeezed and by −0.02% when stretched, so d ln m/d ln V is −0.01."]}, "run_times": {"this_property": ["r²SCAN+U relaxation in a fixed cell, 7 runs (44 atoms, 80 k-points, spin-polarised): from 3.9 min (4 steps) to 6.8 min (6 steps) on 16 vCPUs (Intel Xeon), summing to 37 min.", "r²SCAN+U single point with band energies, 3 runs (44 atoms, 80 k-points, spin-polarised): from 90 s (bands at 41 k-points) to 2.2 min (bands at 68 k-points) on 16 vCPUs (Intel Xeon), summing to 5.4 min.", "Together these used 11 vCPU-hours."]}}